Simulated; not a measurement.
{"formula": "KLiMgS2", "space_group": "I-4m2", "property": "band gap under pressure", "method": {"name": "r²SCAN, from cells of slightly less and more volume with the shape and atoms relaxed, at 0 K", "program": "dft", "known_error": "In our tests of r²SCAN on nine mostly stiff crystals without moments, the gap's dE/d ln V was on average 1.0 eV from the measured one and its dE/dP 7 meV per GPa, though a soft crystal's error per GPa can be many times that."}, "notes": ["The remaining notes are on the crystal's structure and ground state.", "The gap in r²SCAN is typically 20 to 30% too narrow, by our tests."], "caution": "Some of these results are doubtful; see the notes after them.", "structure": {"cell": {"a": 4.086, "c": 13.317}, "sites": [["K", "2a", 0, 0, 0], ["Li", "2c", 0, 0.5, 0.25], ["Mg", "2d", 0, 0.5, 0.75], ["S", "4e", 0, 0, 0.3508]], "relaxed_in": "r²SCAN", "starting_structure": "a calculated one, made by putting other elements into a structure from the Materials Project or the Crystallography Open Database and relaxing it with the learned potential PET-OMat"}, "values": {"gap_slope_with_pressure_meV_per_GPa": 137, "gap_slope_with_log_volume_eV": -3.82, "least_direct_gap_slope_with_log_volume_eV": null, "hydrostatic_bulk_modulus_GPa": 27.8}, "ground_state": {"method": "r²SCAN", "program": "dft", "energy_above_hull_meV_per_atom": 0, "band_gap_eV": 3.8, "magnetic_order": "none"}, "notes_on_the_results": {"notes": ["With 2% less and more volume (steps of 0.02 in ln V), and the shape and atoms relaxed, the pressure changes by +0.58 and −0.53 GPa, which is a bulk modulus of 27.8 GPa. Each 1% of volume changes a by 0.28% and c by 0.44%.", "The r²SCAN gap changes by +76 meV when squeezed and by −77 meV when stretched, so dE/d ln V is −3.82 eV and dE/dP is 137.5 meV per GPa.", "The least direct gap changes by +72 meV when squeezed and by −91 meV when stretched. Those make no single slope. The squeezed side alone gives a dE/d ln V of −3.60 eV and the stretched side −4.55, and neither counts as a result."]}, "run_times": {"this_property": ["r²SCAN relaxation in a fixed cell, 5 runs (5 atoms, 400 k-points): from 9 s (1 step) to 22 s (3 steps) on 4 vCPUs (Intel Xeon), summing to 77 s.", "r²SCAN single point with band energies, 3 runs (5 atoms, bands at 41 k-points): from 6 s to 9 s (both of those: 100 k-points) on 4 vCPUs (Intel Xeon), summing to 21 s.", "Together these used 6.5 vCPU-minutes."]}}